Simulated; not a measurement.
{"material": "amorphous Al₄₂Y₃₃Hf₂₅ oxide", "nominal_atomic_percent": {"Al": 16.0, "Hf": 9.52, "O": 61.9, "Y": 12.57}, "how_its_cells_were_made": "The learned potential PET-MAD-S 1.6 cooled 6 melts of about 99 atoms (starting temperature 4100 to 4500 K) at 91 to 98 K/ps, with its pressure corrected to DFT's, to 45% of their starting temperature, and then to 300 K in a few ps. VASP, in r²SCAN+rVV10 without spin, then relaxed each glass's atoms and volume at 0 K. Springs kept the hot anions from pairing. So fast a quench leaves more disorder than a real glass has, and the composition may really crystallise or unmix.", "cell": "Number 6 of 6. One cell's values scatter about the glass's.", "atoms_in_the_cell": {"Al": 15, "Hf": 10, "O": 62, "Y": 13}, "structure": {"method": "A learned potential's quench, last relaxed in r²SCAN+rVV10 by our DFT code.", "cubic_cell_side_angstrom": 10.622, "positions_angstrom": {"Al": [[4.9, 2.39, 1.7], [2.03, 7.13, 4.08], [6.79, 0.59, 9.73], [0.55, 4.58, 1.83], [2.9, 0.13, 6.96], [10.51, 9.5, 5.82], [10.47, 1.82, 1.41], [4.34, 10.39, 1.01], [7.65, 1.22, 1.97], [3.95, 4.37, 3.65], [4.34, 8.76, 9.26], [3.3, 5.91, 6.28], [9.31, 1.4, 4.39], [6.63, 3.26, 10.0], [0.46, 7.09, 7.17]], "Hf": [[0.39, 1.46, 7.07], [2.55, 7.77, 0.89], [6.8, 8.43, 0.87], [9.99, 9.86, 9.63], [5.38, 1.02, 4.38], [4.97, 8.93, 6.18], [9.72, 6.77, 4.33], [6.67, 5.47, 5.59], [4.97, 7.55, 3.39], [1.59, 4.77, 8.54]], "O": [[6.86, 7.46, 2.67], [2.75, 3.81, 9.76], [9.45, 5.22, 1.62], [8.15, 10.49, 8.88], [9.47, 0.18, 6.65], [0.31, 3.36, 7.93], [4.06, 2.77, 4.41], [9.73, 0.28, 0.72], [5.57, 1.77, 6.16], [8.2, 5.47, 4.22], [4.39, 1.46, 0.25], [4.94, 5.48, 6.76], [2.78, 5.33, 4.63], [5.49, 5.29, 3.78], [4.14, 0.74, 2.57], [2.87, 1.55, 7.98], [5.72, 9.84, 10.25], [7.74, 6.34, 7.23], [0.58, 8.51, 0.25], [0.51, 0.72, 9.04], [5.23, 4.21, 9.24], [0.82, 7.88, 5.33], [0.71, 5.97, 3.45], [2.14, 6.61, 7.47], [0.44, 3.2, 0.54], [3.7, 9.44, 7.77], [3.6, 7.54, 5.1], [1.55, 2.05, 5.55], [7.36, 1.75, 0.32], [1.99, 8.41, 2.78], [9.16, 1.92, 2.66], [5.72, 8.11, 8.17], [6.34, 1.94, 8.7], [9.59, 2.57, 5.73], [3.83, 7.13, 9.98], [3.64, 6.45, 2.25], [1.45, 5.89, 0.71], [9.38, 8.1, 2.88], [7.4, 10.09, 1.97], [0.93, 3.35, 3.13], [5.45, 9.5, 4.09], [4.75, 8.71, 1.66], [6.28, 2.04, 2.77], [7.62, 0.82, 4.52], [10.26, 8.51, 7.9], [3.8, 10.62, 5.47], [6.37, 6.47, 0.38], [1.36, 0.9, 1.71], [5.92, 3.8, 0.99], [10.54, 5.97, 8.7], [6.68, 9.94, 6.42], [7.2, 3.81, 6.58], [10.34, 5.73, 6.16], [3.12, 9.61, 10.54], [9.04, 8.36, 5.55], [3.59, 3.59, 2.07], [2.63, 4.27, 6.91], [8.43, 8.23, 10.23], [7.88, 4.46, 9.51], [1.29, 10.28, 6.58], [6.24, 7.49, 5.26], [10.36, 10.56, 4.22]], "Y": [[7.54, 1.42, 6.82], [2.22, 1.71, 10.17], [4.07, 5.04, 0.42], [7.64, 9.2, 4.09], [6.21, 6.03, 8.81], [0.17, 9.59, 2.25], [7.95, 8.58, 7.52], [2.31, 1.58, 3.59], [9.0, 4.52, 7.64], [7.3, 5.22, 2.11], [0.9, 4.07, 5.18], [9.94, 6.63, 0.05], [4.5, 3.08, 7.47]]}}, "density": {"method": "The volume that VASP's r²SCAN+rVV10 gave after the learned potential's quench.", "known_error": "It was 4% from the measured density (root mean square) in 45 oxide glasses and dense films.", "g_per_cm3": 6.01}, "thermal_conductivity": {"method": "Calculated by the harmonic theory of Allen and Feldman, in r²SCAN+rVV10 without spin, by our plane-wave PAW DFT code. That relaxed the cell's atoms again at its volume, to 0.003 eV/Å, and found its force constants by perturbation theory, at 500 eV and Γ. They were interpolated to 4×4×4 wavevectors, with the long-ranged forces of the Born charges. A mode's diffusivity sums its couplings to the others by the heat flux, and we gave that sum's delta function a Gaussian's standard deviation of 1.3 meV, which is four spacings of the lower half of the modes. The modes have Bose–Einstein statistics, and the structure is frozen at every temperature. Anharmonicity, the long free paths of sound waves, any electrons' heat and a film's interfaces are left out.", "known_error": "It usually reads low, and it failed its check on films. For about 55 bulk oxide glasses at room temperature, it gave a median 0.8 of the measured value, and 0.65 to 1.1 for eight in ten. About a quarter of those were measured as diffusivities, which we multiplied by our own heat capacities. For 19 oxide and nitride films the median was 0.8 too, but that range was 0.5 to 1.6, and it predicted the changes between one laboratory's films no better than assuming none. In–Zn and In–Ga–Zn oxides read 0.45 to 0.75, and no oxide of Hf or Zr could be checked. Other temperatures are nearly unchecked, and the cold values can be much lower still, as Si₃N₄'s was at 100 K.", "at_300_k_w_per_m_k": 0.912, "along_x_y_and_z_at_300_k_w_per_m_k": [0.861, 0.943, 0.932], "by_temperature_w_per_m_k": {"100 K": 0.415, "150 K": 0.597, "200 K": 0.736, "250 K": 0.839, "300 K": 0.912, "400 K": 1.0, "500 K": 1.06, "600 K": 1.09}}, "dielectric_response": {"method": "Perturbation theory in r²SCAN+rVV10 by our DFT code, on a shifted 2×2×2 mesh, with the ions' part from the harmonic modes at Γ. One soft mode can dominate that part in a cell.", "known_error": "These weren't themselves checked against measurements. In 356 oxide cells both constants were a median 2% above those of a method in VASP, whose static constant erred by about 25% against measured oxides. That one was 1.6 to 1.8 times too high for five of nine films with much La or Zr, and only 0.4 to 0.6 of the four highest measured constants, those of Nb₂O₅, SrTa₂O₆, LaLuO₃ and a bismuth borate.", "electronic_dielectric_constant": 3.74, "static_dielectric_constant": 18.2, "mean_born_charges_e": {"Al": 2.91, "Hf": 4.66, "O": -2.24, "Y": 3.74}}, "run_times": ["r²SCAN+rVV10 relaxation, perturbation theory with a field and Allen–Feldman sums in our DFT code (100 atoms): 605 s on 16 vCPUs (AMD EPYC)."]}